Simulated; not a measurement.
{"formula": "C12H15ClFN", "space_group": "P2_1", "property": "spin–orbit splittings at the band edges", "method": {"name": "r²SCAN with spin–orbit coupling", "program": "dft", "known_error": "In our tests on 11 semiconductors with no atom heavier than tellurium, r²SCAN's split-off energies were typically 5% under the measured ones (in Carrier and Wei, arXiv:cond-mat/0403409), while its gaps are usually too narrow, and its spin splittings have had only one test against measurement (Sakano et al., arXiv:1205.3005)."}, "notes": ["The bands, and so the gap, were made self-consistent with spin–orbit coupling, with no atom moved.", "Coordinates of k are in the reciprocal axes of the conventional cell.", "The remaining notes are on the crystal's structure and ground state.", "In a crystal of molecules, the gap in r²SCAN+rVV10 was typically 35 to 45% narrower than by G₀W₀ in our tests."], "caution": "The crystal's structure or ground state is in some doubt; see the notes after the results.", "structure": {"cell": {"a": 7.201, "b": 7.149, "c": 11.795, "beta": 106.41}, "sites": [["C", "2a", -0.0078, 0, 0.3156], ["C", "2a", 0.0967, 0.5904, 0.805], ["C", "2a", 0.1079, 0.5277, 0.4972], ["C", "2a", 0.1526, 0.4731, 0.6153], ["C", "2a", 0.1622, 0.7905, 0.7988], ["C", "2a", 0.2376, 0.4993, 0.431], ["C", "2a", 0.2258, 0.1866, 0.1619], ["C", "2a", 0.3317, 0.3887, 0.6664], ["C", "2a", 0.3338, 0.1727, 0.0757], ["C", "2a", 0.4136, 0.4161, 0.4851], ["C", "2a", 0.4638, 0.3602, 0.6021], ["C", "2a", 0.4229, 0.1629, 0.0036], ["H", "2a", 0.0309, 0.0932, 0.544], ["H", "2a", -0.0311, 0.1156, 0.0349], ["H", "2a", 0.0456, 0.8779, 0.7462], ["H", "2a", 0.0529, 0.8641, 0.3016], ["H", "2a", 0.0825, 0.9357, 0.1179], ["H", "2a", 0.1119, 0.0857, 0.3678], ["H", "2a", 0.2196, 0.5065, 0.8551], ["H", "2a", 0.2168, 0.8513, 0.8868], ["H", "2a", 0.2056, 0.5431, 0.3395], ["H", "2a", 0.2793, 0.7927, 0.757], ["H", "2a", 0.1897, 0.3328, 0.1725], ["H", "2a", 0.3717, 0.3426, 0.7578], ["H", "2a", 0.3105, 0.1316, 0.2473], ["H", "2a", 0.3984, 0.7941, 0.3575], ["H", "2a", 0.4895, 0.6537, 0.0562], ["N", "2a", 0.0426, 0.0761, 0.1214], ["Cl", "2a", 0.2017, 0.6748, 0.1321], ["F", "2a", 0.4593, 0.8889, 0.5786]], "relaxed_in": "r²SCAN+rVV10", "starting_structure": "a measured one from the Crystallography Open Database"}, "values": {"r²SCAN_gap_without_the_coupling_eV": 4.31, "r²SCAN_gap_with_the_coupling_eV": 4.31, "valence_top_at": "Γ", "conduction_bottom_at": "zone-boundary point k = (0.5, 0, −0.5)", "valence_spin_splitting_meV": 0, "valence_spin_splitting_coefficient_α_eV_Å": "under 0.05", "conduction_spin_splitting_meV": 0, "conduction_spin_splitting_coefficient_α_eV_Å": "under 0.05"}, "ground_state": {"method": "r²SCAN+rVV10", "program": "dft", "energy_above_hull_meV_per_atom": 219, "magnetic_order": "none"}, "notes_on_the_results": {"notes": ["Without the coupling, neither edge is a threefold level that lies clear of the other bands, so no split-off energy is given.", "Spins at the valence edge: the band's two branches lie within 1 meV of each other. Near Γ they have no splitting that is linear in k, or one with a coefficient under 0.05 eV Å.", "Spins at the conduction edge: the band's two branches lie within 1 meV of each other. Near the zone-boundary point k = (0.5, 0, −0.5) they have no splitting that is linear in k, or one with a coefficient under 0.05 eV Å.", "The remaining notes are on the crystal's structure and ground state.", "The crystal's relaxation moved far from the starting structure.", "Its volume ends 8% smaller than in the measured structure from which it began. The calculation leaves out thermal and zero-point expansion."]}, "run_times": {"this_property": ["r²SCAN single point, 2 runs (60 atoms): 10 s (24 k-points) and 13 s (80 k-points) on 16 vCPUs (AMD EPYC).", "r²SCAN single point with band energies, 3 runs (60 atoms, 24 k-points): from 11 s (bands at 22 k-points) to 37 s (bands at 32 k-points) on 16 vCPUs, summing to 73 s.", "r²SCAN+SOC single point with band energies (60 atoms, 24 k-points, with a search for the band edges over many further k-points): 84 s on 16 vCPUs (AMD EPYC).", "Together these used 48 vCPU-minutes."]}}